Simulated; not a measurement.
{"formula": "AgInMo2O8", "space_group": "P-3m1", "property": "relaxed structure and formation energy", "method": {"name": "r²SCAN", "program": "dft", "known_error": "On oxides and halides in our tests, it missed measured formation enthalpies by 0.07 eV per atom and volumes by 1% on average. Its competing phases and elements may have used any of our builds. Put on one zero, their energies agreed within 0.13 meV per atom in nine of ten, but about one magnetic run in fifty ended in another state."}, "notes": ["A learned potential took the relaxation's first steps, and DFT finished it. No distortion of lower symmetry was looked for, except any that an order of spins or orbitals brings, so the crystal may be unstable against one.", "The hull is built from a list of measured and predicted phases of these elements, in the same method. Most of those were relaxed by a learned potential and then loosely by DFT, which in a few left the potential's cell as it was.", "In our tests the cohesive energies of 22 transition metals missed by 0.4 eV per atom on average, and a compound carries its elements' errors in proportion.", "A label such as O1 counts that element's sites, in the structure's order.", "The formation energy is relative to fcc Ag, tetragonal In, bcc Mo and O₂ molecules.", "r²SCAN puts Cu's and Ag's filled d levels too high, so such a compound's gap is typically 0.8 to 1.5 eV too narrow, and can close."], "structure": {"cell": {"a": 5.83, "c": 6.509}, "sites": [["Ag", "1a", 0, 0, 0], ["In", "1b", 0, 0, 0.5], ["Mo", "2d", "1/3", "2/3", 0.21], ["O", "2d", "1/3", "2/3", 0.9472], ["O", "6i", 0.1653, 0.8347, 0.2959]], "relaxed_in": "r²SCAN", "before_relaxation": {"source": "a calculated one from the Alexandria database", "space_group": "P-3m1", "cell": {"a": 5.932, "c": 6.656}, "sites": [["Ag", "1a", 0, 0, 0], ["In", "1b", 0, 0, 0.5], ["Mo", "2d", "1/3", "2/3", 0.2147], ["O", "2d", "1/3", "2/3", 0.9537], ["O", "6i", 0.1647, 0.8353, 0.2981]]}}, "values": {"formation_energy_eV_per_atom": -1.804, "energy_above_hull_meV_per_atom": 27, "cohesive_energy_eV_per_atom": 5.08, "band_gap_eV": 3.43, "gap_is_direct": false, "least_direct_gap_eV": 3.48, "density_g_per_cm3": 4.7, "volume_Å3_per_atom": 15.97, "magnetic_order": "none", "dimensions_of_bonding": 3, "is_polar": false, "nearest_neighbours_Å": {"Mo–O": 1.71, "In–O": 2.13, "Ag–O": 2.55}, "neighbours": {"Ag": "6 O at 2.55 Å", "In": "6 O at 2.13 Å [InO₆ octahedron, angles 85 to 95°]", "Mo": "4 O (1 at 1.71 and 3 at 1.79 Å) [MoO₄ tetrahedron]", "O1": "1 Mo at 1.71 Å", "O2": "1 Mo at 1.79 Å, 1 In at 2.13 Å (Mo–O–In 160°) and 1 Ag at 2.55 Å"}, "shortest_distances_of_other_pairs_Å": {"Ag–In": 3.25, "Ag–Mo": 3.63, "In–Mo": 3.86}, "lowest_mixture_of_other_formulas": [{"formula": "In2Mo3O12", "space_group": "P2_1/c", "share_of_atoms": 0.708, "formation_energy_eV_per_atom": -2.044, "structure_is_from": "the Materials Project"}, {"formula": "Ag2MoO4", "space_group": "Fd-3m", "share_of_atoms": 0.292, "formation_energy_eV_per_atom": -1.314, "structure_is_from": "the Materials Project"}], "energy_above_that_mixture_meV_per_atom": 27}, "measured": ["Measured on AgIn(MoO4)2 (phase not stated): optical gap 2.25 eV (powder, nanostructure, hydrothermal nanosheets, from absorption edge, UV-vis diffuse reflectance)."], "notes_on_the_results": {"notes": ["Through its 6 O, Ag shares faces with 2 In, and corners with 6 Mo. Through its 6 O, In shares faces with 2 Ag, and corners with 6 Mo. Through its 4 O, Mo shares corners with 3 Ag and 3 In.", "Another structure of this formula, one from the Materials Project in space group C2, lies 7 meV per atom below the crystal. That structure has a formation energy of −1.811 eV per atom and 13.1 Å³ per atom, and is listed with 36 atoms in its primitive cell. On its own mesh of k-points, that structure's gap is zero in r²SCAN (a full calculation may find another magnetic order, and a gap that differs by about 1 eV).", "No moments survive from a start with parallel spins.", "The band gap is indirect, from M to L. The least direct gap lies at L."]}, "run_times": {"relaxation_and_ground_state": ["The learned potential PET-MAD, first guess at the structure, which DFT may not use (12 atoms): 15 s on 4 vCPUs (AMD EPYC).", "r²SCAN single point, 2 runs (12 atoms): 8 s (4×4×4 k-mesh, spin-polarised) and 17 s (243 k-points) on 4 vCPUs (AMD EPYC).", "r²SCAN relaxation (12 atoms, 4×4×4 k-mesh, 7 steps): 19 s on 4 vCPUs (AMD EPYC).", "r²SCAN single point with band energies, 2 runs (12 atoms, 4×4×4 k-mesh): 13 s (bands at 59 k-points) and 16 s (bands at 25 k-points) on 4 vCPUs (AMD EPYC).", "Together these used 5.9 vCPU-minutes."]}}